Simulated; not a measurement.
{"formula": "Y2Pt4Ga3Si", "space_group": "P-4m2", "property": "relaxed structure and formation energy", "method": {"name": "r²SCAN", "program": "our DFT code", "known_error": "On alloys and other crystals with few anions or none in our tests, it missed measured formation enthalpies by 0.05 eV per atom and volumes by 1.5% on average. Its competing phases and elements may have used any of our builds. Put on one zero, their energies agreed within 0.13 meV per atom in nine of ten, but about one magnetic run in fifty ended in another state."}, "notes": ["A learned potential took the relaxation's first steps, and DFT finished it. No distortion of lower symmetry was looked for, except any that an order of spins or orbitals brings, so the crystal may be unstable against one.", "The values with spin–orbit coupling rest on a further run, with no atom moved. All the others leave it out. In our tests on six compounds, our DFT code and VASP differed by 0.01 eV per atom on average in the coupling's effect on the formation energy.", "The hull is built from a list of measured and predicted phases of these elements, in the same method. Most of those were relaxed by a learned potential and then loosely by DFT, which in a few left the potential's cell as it was.", "In our tests the cohesive energies of 22 transition metals missed by 0.4 eV per atom on average, and a compound carries its elements' errors in proportion.", "The states at the Fermi level are averaged over about 0.1 eV.", "A label such as Pt1 counts that element's sites, in the structure's order.", "The formation energy is relative to hcp Y (ferromagnetic in r²SCAN, unlike the real metal; the moments lower that metal by about 40 meV per Y atom), fcc Pt, α-Ga and diamond Si.", "Our list of phases has no other structure of this formula, so none was compared."], "values": {"formation_energy_eV_per_atom": -1.063, "energy_above_hull_meV_per_atom": 33, "cohesive_energy_eV_per_atom": 5.48, "band_gap_eV": 0.0, "states_at_fermi_level_per_eV_per_atom": 0.29, "unenhanced_sommerfeld_coefficient_mJ_per_K2_per_mol_of_atoms": 0.69, "density_g_per_cm3": 11.04, "volume_Å3_per_atom": 17.97, "magnetic_order": "none", "formation_energy_with_spin_orbit_eV_per_atom": -1.048, "band_gap_with_spin_orbit_eV": 0.0, "states_at_fermi_level_with_spin_orbit_per_eV_per_atom": 0.31, "dimensions_of_bonding": 3, "is_polar": false, "nearest_neighbours_Å": {"Pt–Ga": 2.45, "Pt–Si": 2.47, "Y–Pt": 3.16}, "neighbours": {"Y": "8 Pt (4 at 3.16 and 4 at 3.41 Å), 6 Ga (4 at 3.19 and 2 at 3.27 Å) and 2 Si at 3.27 Å", "Pt1 and Pt2": "4 Ga at 2.52 Å, 4 Pt at 2.93 Å and 4 Y at 3.41 Å [distorted cuboctahedron]", "Pt3": "3 Ga (1 at 2.45 and 2 at 2.47 Å), 2 Si at 2.47 Å and 4 Y at 3.16 Å", "Ga1": "4 Pt at 2.47 Å, 4 Si at 2.93 Å and 4 Y at 3.27 Å [distorted cuboctahedron]", "Ga2": "5 Pt (1 at 2.45 and 4 at 2.52 Å) and 4 Y at 3.19 Å", "Si": "4 Pt at 2.47 Å, 4 Ga at 2.93 Å and 4 Y at 3.27 Å [distorted cuboctahedron]"}, "lowest_mixture_of_other_formulas": [{"formula": "YPt2GaSi", "space_group": "P4/nmm", "share_of_atoms": 0.5, "formation_energy_eV_per_atom": -1.141, "structure_is_from": "OQMD"}, {"formula": "Y4Pt7Ga6", "space_group": "Im-3m", "share_of_atoms": 0.425, "formation_energy_eV_per_atom": -1.127, "structure_is_from": "our own calculations"}, {"formula": "PtGa2", "space_group": "Fm-3m", "share_of_atoms": 0.075, "formation_energy_eV_per_atom": -0.63, "structure_is_from": "the Materials Project"}], "energy_above_that_mixture_meV_per_atom": 33}, "structure": {"cell": {"a": 4.144, "c": 10.465}, "sites": [["Y", "2g", 0, 0.5, 0.2584], ["Pt", "1a", 0, 0, 0], ["Pt", "1b", 0.5, 0.5, 0], ["Pt", "2g", 0, 0.5, 0.6286], ["Ga", "1c", 0.5, 0.5, 0.5], ["Ga", "2g", 0, 0.5, 0.8625], ["Si", "1d", 0, 0, 0.5]], "relaxed_in": "r²SCAN", "before_relaxation": {"source": "a calculated one from the Alexandria database", "space_group": "P-4m2", "cell": {"a": 4.158, "c": 10.617}, "sites": [["Y", "2g", 0, 0.5, 0.2586], ["Pt", "1a", 0, 0, 0], ["Pt", "1b", 0.5, 0.5, 0], ["Pt", "2g", 0, 0.5, 0.629], ["Ga", "1c", 0.5, 0.5, 0.5], ["Ga", "2g", 0, 0.5, 0.8617], ["Si", "1d", 0, 0, 0.5]]}}, "notes_on_the_results": {"notes": ["No lower state came from starting with parallel or opposed spins. The first, coarse run had moments, which died in the relaxation."]}, "run_times": {"relaxation_and_ground_state": ["The learned potential PET-MAD, first guess at the structure, which DFT may not use (10 atoms): 14 s on 4 vCPUs (AMD EPYC).", "Our DFT code, r²SCAN single point, 8 runs (10 atoms): from 11 s (196 k-points, light settings) to 32 s (196 k-points, spin-polarised, light settings) on 4 vCPUs (AMD EPYC), summing to 2.6 min.", "Our DFT code, r²SCAN single point, 4 runs (20 atoms, spin-polarised, light settings): from 17 s (98 k-points) to 29 s (108 k-points) on 16 vCPUs (AMD EPYC), summing to 90 s.", "Our DFT code, r²SCAN relaxation, 2 runs (10 atoms, 200 k-points, spin-polarised, 6 steps): 17 to 20 s each on 16 vCPUs (AMD EPYC).", "Our DFT code, r²SCAN single point with band energies (10 atoms, 256 k-points, bands at 126 k-points): 12 s on 16 vCPUs (AMD EPYC).", "Our DFT code, r²SCAN single point with density of states (10 atoms, 147 k-points, 1,176-point k-mesh for the density of states): 29 s on 4 vCPUs (AMD EPYC).", "Our DFT code, r²SCAN+SOC single point with density of states (10 atoms, 147 k-points, 1,176-point k-mesh for the density of states): 33 s on 16 vCPUs (AMD EPYC).", "Together these used 59 vCPU-minutes."]}}